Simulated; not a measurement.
{"formula": "Cu3(P2O7)2", "space_group": "P-1", "property": "band gap and magnetic moments under pressure", "method": {"name": "r²SCAN, from cells of slightly less and more volume with the shape and atoms relaxed, at 0 K", "program": "dft", "known_error": "In our tests of r²SCAN on nine mostly stiff crystals without moments, the gap's dE/d ln V was on average 1.0 eV from the measured one and its dE/dP 7 meV per GPa, though a soft crystal's error per GPa can be many times that, and those tests say nothing of a magnet's slopes."}, "notes": ["The remaining notes are on the crystal's structure and ground state.", "r²SCAN can choose the wrong magnetic order, or give one to a crystal that really has none."], "caution": "Some of these results are doubtful; see the notes after them.", "values": {"gap_slope_with_pressure_meV_per_GPa": null, "gap_slope_with_log_volume_eV": null, "least_direct_gap_slope_with_log_volume_eV": 0.34, "log_moment_slope_with_log_volume": null, "hydrostatic_bulk_modulus_GPa": 31.1}, "structure": {"cell": {"a": 4.564, "b": 7.156, "c": 8.121, "alpha": 72.32, "beta": 76.46, "gamma": 76.07}, "sites": [["Cu", "1a", 0, 0, 0], ["Cu", "2i", 0.0241, 0.735, 0.4556], ["P", "2i", 0.3558, 0.3427, 0.7814], ["P", "2i", 0.4059, 0.7686, 0.7029], ["O", "2i", 0.1941, 0.225, 0.9483], ["O", "2i", 0.2193, 0.3899, 0.6138], ["O", "2i", 0.2432, 0.2633, 0.3376], ["O", "2i", 0.2712, 0.8441, 0.5335], ["O", "2i", 0.32, 0.5573, 0.8133], ["O", "2i", 0.2991, 0.7484, 0.2475], ["O", "2i", 0.288, 0.912, 0.8147]], "relaxed_in": "r²SCAN", "starting_structure": "a calculated one from the Alexandria database"}, "ground_state": {"method": "r²SCAN", "program": "dft", "energy_above_hull_meV_per_atom": 53, "band_gap_eV": 0.55, "magnetic_order": "ferromagnetic", "kind_of_order_is_decided_in_this_method": false}, "notes_on_the_results": {"notes": ["With 2% less and more volume (steps of 0.02 in ln V), and the shape and atoms relaxed, in the same magnetic order, the pressure changes by +0.69 and −0.55 GPa, which is a bulk modulus of 31.1 GPa. Each 1% of volume changes a by 0.15%, b by 0.15% and c by 0.54%, and the angles too.", "The r²SCAN gap changes by −49 meV when squeezed and by +26 meV when stretched. Those make no single slope. The squeezed side alone gives a dE/d ln V of 2.44 eV and the stretched side 1.28, and neither counts as a result.", "The least direct gap changes by −7 meV when squeezed and by +7 meV when stretched, so its dE/d ln V is 0.34 eV and its dE/dP is −11.1 meV per GPa.", "The integral of the spin density's size, which is 0.06 μB per atom, changes by +1.66% when squeezed and by −0.84% when stretched. Those make no single slope, as where the spin state changes. The squeezed side alone gives a d ln m/d ln V of −0.83 and the stretched side −0.42, and neither counts as a result.", "A slope of under 1 eV in the volume is within the method's error, so even its sign is unsure.", "The remaining notes are on the crystal's structure and ground state.", "The magnetic order is undecided, since the lowest states are too close to rank with confidence.", "Without a U, the gap in r²SCAN of a compound with moments on an open d shell can be several times too narrow."]}, "run_times": {"this_property": ["r²SCAN relaxation in a fixed cell, 11 runs (21 atoms, 160 k-points, spin-polarised): from 65 s (4 steps) to 2.0 min (5 steps) on 16 vCPUs, summing to 18 min.", "r²SCAN single point with band energies, 3 runs (21 atoms, 160 k-points, spin-polarised): from 17 s to 39 s (both of those: bands at 66 k-points) on 16 vCPUs, summing to 92 s.", "Together these used 5.3 vCPU-hours."]}}